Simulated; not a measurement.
{"formula": "Sc4GePSe2", "space_group": "P2/m", "property": "orbital make-up of the electronic states", "method": {"name": "r²SCAN, with Löwdin's projections of the states", "program": "our DFT code", "known_error": "In our tests on 61 crystals, our DFT code and VASP agreed within 0.05 eV on a centre and 1 point on a share nine times in ten, but another choice of orbitals often changes a share by 10 to 60% of itself, and typically moves a centre by 0.1 eV, or by 0.3 for an early metal's d and 0.7 for a metal's p."}, "notes": ["Our DFT code projects the states on free atoms' orbitals, made orthogonal by Löwdin's method, and our own script averages over energy, so counts and shares are approximate.", "A shell's centre is the mean energy of the middle 80% of its filled states, over all its element's atoms, and its marks are the means around their 10% and 90% points. Its count includes its share of the bonds, so a formally empty shell has one too.", "Energies are from the Fermi level, and states are counted down to −17 eV. A shell may have gaps between its marks, so its centre is a mean and needn't be a level. Weight in a distant band can pull a mark far out, and the centre too.", "Densities of states are of both spins, and are converged to about 5%, except beside narrow peaks and in dips. Those at the Fermi level are averaged over about 0.1 eV, so beside a steep edge they take in its tail.", "The rest of the states lies in shells that aren't named, such as most elements' outer s, or in no orbital, as between the atoms. Most metals' empty p shells aren't projected on, so their neighbours' counts and shares take in part of that weight.", "The d shell of Sc is wide enough to take in part of the neighbours' states, so its weight in the filled states and at the Fermi level can be too high.", "These states are calculated without spin–orbit coupling, which would split Se 4p."], "structure": {"cell": {"a": 6.651, "b": 3.838, "c": 6.711, "beta": 109.22}, "sites": [["Sc", "2m", 0.2584, 0, 0.7701], ["Sc", "2n", 0.2464, 0.5, 0.234], ["Ge", "1a", 0, 0, 0], ["P", "1e", 0.5, 0.5, 0], ["Se", "1f", 0, 0.5, 0.5], ["Se", "1g", 0.5, 0, 0.5]], "relaxed_in": "r²SCAN", "starting_structure": "a calculated one from the Alexandria database"}, "values": {"filled_shells": {"Sc 3d": {"electrons_per_atom": 1.8, "centre_eV": -3.03, "lower_mark_eV": null, "upper_mark_eV": -0.7}, "Ge 4s": {"electrons_per_atom": 1.4, "centre_eV": -8.71, "lower_mark_eV": -9.1, "upper_mark_eV": -7.1}, "Ge 4p": {"electrons_per_atom": 3.4, "centre_eV": -2.14, "lower_mark_eV": -4.5, "upper_mark_eV": -1.2}, "P 3p": {"electrons_per_atom": 4.1, "centre_eV": -3.42, "lower_mark_eV": -5.0, "upper_mark_eV": -2.3}, "Se 4p": {"electrons_per_atom": 4.8, "centre_eV": -4.61, "lower_mark_eV": -5.9, "upper_mark_eV": -3.1}}, "states_at_the_fermi_level_per_eV_per_atom": 0.25, "mean_states_per_eV_per_atom_in_ranges_from_the_fermi_level": {"−1.5 to 0 eV": 0.2, "−0.3 to 0 eV": 0.21, "0 to 0.3 eV": 0.36, "0 to 1.5 eV": 0.64}, "shares_at_the_fermi_level_percent": {"Sc 3d": 83, "Se 4p": 5, "Ge 4p": 4, "P 3p": 2, "the rest": 6}, "states_at_the_fermi_level_per_eV_per_atom_of_its_element": {"Sc 3d": 0.42, "Ge 4s": 0.002, "Ge 4p": 0.079, "P 3p": 0.044, "Se 4p": 0.048}}, "ground_state": {"method": "r²SCAN", "program": "our DFT code", "energy_above_hull_meV_per_atom": 0, "magnetic_order": "none"}, "notes_on_the_results": {"notes": ["Part of Sc 3d lies far down, among the s bands, which pull its lower mark down to −7.7 eV, so that isn't given as a value.", "Within 1.5 eV of the Fermi level the density of states, per eV and atom and averaged over about 0.1 eV, is highest (1.33) at the upper end of that range. Within 1.5 eV of the Fermi level it is lowest (0.092) at −0.70 eV."]}, "run_times": {"this_property": ["Our DFT code, r²SCAN single point with density of states (8 atoms, 324 k-points, 2,057-point k-mesh for the density of states): 29 s on 16 vCPUs (AMD EPYC)."]}}